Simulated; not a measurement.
{"formula": "Li8Mn2Pa2O11", "space_group": "P1", "property": "magnetic ordering temperature, exchange couplings and magnons", "method": {"name": "r²SCAN+U (U = 1.7 eV on Mn) fit to collinear orders' energies, with a classical Monte Carlo", "program": "The DFT code and UppASD 6.0.2", "known_error": "On oxides and fluorides with a U it was mostly too low, and came within a quarter of the measured ordering temperature for 7 of 9 in our first test but only 1 of 11 in a second, where it gave 0.1 to 2 times the measured one, and it was far too high for a ferromagnetic iodide."}, "notes": ["These values belong to the calculated collinear order, which may well not be the real one, and another order would have others.", "The couplings are from the energies of collinear orders, with the relaxed crystal held. 27 runs were made, in cells of up to 46 atoms. The k-meshes have 20 to 40 points.", "The model leaves out anisotropy, which can hold a collinear order against a small gain.", "The Curie–Weiss temperature is much rougher than an ordering temperature, and can have the wrong sign where couplings compete.", "A coupling's neighbours are the number of such pairs that an atom of its first site has, on average.", "With the same couplings, quantum spins S would have mean-field and Curie–Weiss temperatures (S + 1)/S times as large as these classical ones.", "With a U the couplings and magnons may still be too strong. Classical spins order too low, which can hide that in the temperature.", "An element's sites are numbered as they come in the structure.", "The values leave out spin–orbit coupling.", "The remaining notes are on the crystal's structure and ground state.", "Few compounds of Pa have been made, so a missing competing phase is likelier than usual.", "In our tests on oxides of divalent Mn or Ni, the gap in r²SCAN with a U was mostly too narrow, by up to 1.8 eV.", "r²SCAN+U can choose the wrong magnetic order, or give one to a crystal that really has none."], "caution": "Some of these results are doubtful; see the notes after them.", "values": {"curie_temperature_K": null, "mean_field_temperature_K": null, "curie_weiss_temperature_K": -9.3, "model_keeps_the_order": false, "magnon_bandwidth_meV": null, "mean_spins_with_what_they_induce_μB": {"Mn1": 5.0, "Mn2": 5.0}, "chief_couplings": [{"pair": "Mn1–Mn1", "distance_Å": 5.17, "neighbours": 2, "spins": "parallel", "J_meV": -0.09}, {"pair": "Mn1–Mn1", "distance_Å": 5.59, "neighbours": 2, "spins": "parallel", "J_meV": -0.02}, {"pair": "Mn1–Mn1", "distance_Å": 7.13, "neighbours": 2, "spins": "parallel", "J_meV": -0.06}, {"pair": "Mn1–Mn1", "distance_Å": 9.25, "neighbours": 2, "spins": "parallel", "J_meV": 0.0}, {"pair": "Mn2–Mn2", "distance_Å": 5.17, "neighbours": 2, "spins": "parallel", "J_meV": -0.34}, {"pair": "Mn2–Mn2", "distance_Å": 5.59, "neighbours": 2, "spins": "parallel", "J_meV": -0.18}, {"pair": "Mn2–Mn2", "distance_Å": 7.13, "neighbours": 2, "spins": "parallel", "J_meV": -0.02}, {"pair": "Mn2–Mn2", "distance_Å": 9.25, "neighbours": 2, "spins": "parallel", "J_meV": 0.0}, {"pair": "Mn1–Mn2", "distance_Å": 5.2, "neighbours": 1, "spins": "opposed", "J_meV": -0.82}, {"pair": "Mn1–Mn2", "distance_Å": 5.22, "neighbours": 1, "spins": "opposed", "J_meV": -0.57}, {"pair": "Mn1–Mn2", "distance_Å": 5.41, "neighbours": 1, "spins": "opposed", "J_meV": -0.12}, {"pair": "Mn1–Mn2", "distance_Å": 5.81, "neighbours": 1, "spins": "opposed", "J_meV": 0.01}, {"pair": "Mn1–Mn2", "distance_Å": 6.11, "neighbours": 1, "spins": "opposed", "J_meV": -0.06}, {"pair": "Mn1–Mn2", "distance_Å": 6.33, "neighbours": 1, "spins": "opposed", "J_meV": -0.1}, {"pair": "Mn1–Mn2", "distance_Å": 7.01, "neighbours": 1, "spins": "opposed", "J_meV": -0.02}, {"pair": "Mn1–Mn2", "distance_Å": 7.15, "neighbours": 1, "spins": "opposed", "J_meV": -0.01}]}, "structure": {"cell": {"a": 5.168, "b": 5.59, "c": 9.254, "alpha": 94.81, "beta": 104.02, "gamma": 97.01}, "sites": [["Li", "1a", 0, 0, 0], ["Li", "1a", -0.0286, 0.4544, 0.5284], ["Li", "1a", 0.4223, 0.6643, 0.4683], ["Li", "1a", 0.4808, 0.8353, 0.046], ["Li", "1a", 0.4813, 0.2487, 0.9118], ["Li", "1a", 0.4943, 0.1492, 0.2744], ["Li", "1a", 0.4879, 0.6653, 0.7848], ["Li", "1a", 0.5166, 0.2915, 0.5939], ["Mn", "1a", -0.0171, 0.4914, 0.8334], ["Mn", "1a", 0.0092, 0.0309, 0.3265], ["Pa", "1a", 0.0055, 0.504, 0.1722], ["Pa", "1a", 0.9715, 0.974, 0.6577], ["O", "1a", 0.0892, 0.7693, 0.4668], ["O", "1a", 0.2059, 0.3531, 0.0284], ["O", "1a", 0.2227, 0.8511, 0.8544], ["O", "1a", 0.2232, 0.3369, 0.698], ["O", "1a", 0.2425, 0.8495, 0.1901], ["O", "1a", 0.2642, 0.3555, 0.3544], ["O", "1a", 0.7089, 0.6242, 0.6374], ["O", "1a", 0.7478, 0.1316, 0.467], ["O", "1a", 0.7337, 0.133, 0.7834], ["O", "1a", 0.7359, 0.6156, 0.9822], ["O", "1a", 0.7551, 0.1463, 0.1417]], "relaxed_in": "r²SCAN+U (U = 1.7 eV on Mn)", "starting_structure": "a calculated one from the Open Quantum Materials Database"}, "ground_state": {"method": "r²SCAN+U", "program": "dft", "energy_above_hull_meV_per_atom": 68, "magnetic_order": "ferrimagnetic"}, "notes_on_the_results": {"notes": ["They are fitted to E = −Σ J e·e over pairs of unit vectors, so a positive J favours parallel spins. There are 16 couplings, out to 9.3 Å, which take in those of longer bonds. The fit has no separate term for 7 bonds within that reach, the shortest at 7.92 Å, so their couplings are either missing or taken in by others. The fit misses the energies by 0.00 meV per spin, where those energies span 2.0 meV per spin. One of the orders lies 0.35 meV per spin below the calculated order.", "All of one atom's couplings add up to: Mn1 +1.35, Mn2 +0.64 meV. In such a sum each counts as positive where it favours this order. In the model, parallel spins lie 1.7 meV per spin above this order, with the structure held.", "Cooled in UppASD, the model ends in another collinear order, 0.35 meV per spin below this order. That gain is 41.4% of the cooled state's energy. In that state the Mn2–Mn2 pairs at 5.17 Å that are parallel in this order have a mean cosine of −1.00, and the Mn2–Mn2 pairs at 5.59 Å that are parallel in this order have a mean cosine of −1.00.", "In a classical Monte Carlo (UppASD) the cooled state orders at 3.2 K, against 6.9 K in mean field. Since that state isn't the collinear order that was calculated, neither of its temperatures is given as a value. In one direction the order has next to no stiffness, so the Monte Carlo's figure depends much on the shape of the sample that was simulated, and isn't given as a value."]}, "run_times": {"this_property": ["r²SCAN+U single point, 27 runs (spin-polarised): from 31 s (23 atoms, 40 k-points) to 2.0 min (46 atoms, 24 k-points) on 16 vCPUs, summing to 31 min.", "UppASD, classical Heisenberg Monte Carlo temperature scan with the model's ground state (2 spins and 16 couplings per cell, supercells of some thousands of spins): 19 s on 16 vCPUs (Intel Xeon).", "Together these used 8.4 vCPU-hours."]}}